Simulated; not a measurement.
{"series": "Scattering at RuAl(110), under a thin layer or a sheet", "what_changes": "the layer", "about": "These values are gathered from the members' own records, and the series may have further members that aren't given here. A pair of members is compared in the methods that have both. The methods disagree on it if two put it in opposite orders, each by more than any stated margin, and it's otherwise too close to tell if one is within that margin. Signs are counted likewise. A percentage is null where the mean size is within the margin. Agreement between methods doesn't show that they're right.", "quantities": [{"quantity": "drift_lost", "methods_and_checks": ["Plane-wave PAW DFT in the DFT code gave the probabilities with which the face reflects each Bloch state at the Fermi level of a half-infinite crystal into each other one. Boltzmann's equation then gave what that costs a current along the face, with the crystal's own band velocities and one mean free path for all states. Nothing is fitted. Structures were relaxed in r²SCAN (with rVV10 under a sheet), in cells about 1 nm wide, but for steps and ordered layers. A learned potential first relaxed any defects and roughness, and annealed or melted any cover that was laid at random, which may have ordered. All methods share those structures. Faces and their endings were chosen by their geometry, and not by their energies. drift_lost is 0 for a face that keeps every electron's velocity along it, and 1 for a diffuse one, and it passes 1 where electrons are turned back. One minus it is the specularity that gives a thick film the same resistivity under Fuchs' boundary condition on this crystal's own Fermi surface. That isn't the one that the free-electron formula would fit, nor the share that keeps its wavevector. The added resistivity times the thickness is for one such face on a film that is much thicker than the mean free path, and doesn't depend on that path. Both are means over the current's directions in the face, unless one is named. A point defect's cross-section is the rise in drift_lost over the flat bare face's, times the area for each defect. The atoms are frozen. Left out are roughness on scales beyond the cell, any conduction by surface states or by a covering layer itself, collisions while an electron lingers at the face, and a thin film's own quantised bands. This method missed its lab check. The main method differed from 14 measured rises in resistivity of thin single-crystal films, of 6 elemental metals, by a factor of 1.8 on average (all too low), with a guessed roughness or cover and the other face diffuse. In the one magnet it was over fourfold too low. It differed from 12 measured effects of covering or roughening a face by a factor of 2.0 on average, and on differences between one metal's covers did hardly better than predicting none. Nearly all of those measurements are from one laboratory. No compound has a firm check. Earlier calculations of scattering at faces missed too. For adsorbates in eight small cells, a cutoff of 570 eV, a thicker slab and a denser self-consistent mesh each moved drift_lost by at most 1.5%, four times the summed k-points by at most 3% (but one bare face's by 7%), and a deeper and finer relaxation by at most 6%. Cells 1.5 times as wide moved it by at most 3% for four rough faces and by +13% for an oxidised one, and raised four lone adsorbates' cross-sections by 0 to 23%. A smearing of 0.2 eV can itself change a face's reflections. Quantum wave packets, in tight-binding models fitted to DFT, were run on wide unrelaxed films 4 to 10 nm thick, with a lifetime of 15 fs. Their rise over the bulk's resistivity was the following multiple of this model's for the same finite film: 1.07 to 1.4 for rough Cu(111) and Cu(100), 1.4 to 1.6 for rough Rh(111), 1.6 to 2.4 for rough Mo(100), 0.8 to 0.9 for flat Cu(111), 1.2 to 1.3 for flat Rh(111), and 1.6 to 1.9 for flat Mo(100). On flat Cu(100) they gave a rise of 2 to 4%, where this model gives under 0.5%."], "members": [{"member": "flat and bare", "r²SCAN": 0.411, "PBEsol": 0.419, "LAK": 0.408}, {"member": "a thin quenched layer of Al2O3", "r²SCAN": 0.657, "PBEsol": 0.665, "LAK": 0.664}, {"member": "a thin quenched layer of Co"}, {"member": "a thin quenched layer of Ru", "note": "So thin a metal can crystallise as it cools, and its scattering then hangs on how its count of atoms fits the cell. Here each sample formed planes, of 16+16 atoms.", "r²SCAN": 0.577, "PBEsol": 0.593, "LAK": 0.574}, {"member": "a thin quenched layer of Si3N4", "r²SCAN": 0.761, "PBEsol": 0.772, "LAK": 0.771}, {"member": "a thin quenched layer of SiC", "r²SCAN": 0.481, "PBEsol": 0.499, "LAK": 0.477}, {"member": "a thin quenched layer of SiO2", "r²SCAN": 0.72, "PBEsol": 0.72, "LAK": 0.738}, {"member": "a thin quenched layer of SiO2 with about 4 more O atoms on each nm²", "r²SCAN": 0.72, "PBEsol": 0.725, "LAK": 0.728}, {"member": "a thin quenched layer of SiOCH", "r²SCAN": 0.65, "PBEsol": 0.664, "LAK": 0.66}, {"member": "a thin quenched layer of TaN", "note": "Sample 1 of the layer is at least partly crystalline: in its most ordered slice of 16 heavy atoms, the strongest Bragg peak off the normal is 0.95 of the way from that of random places to a lattice's. Sample 2 of the layer is at least partly crystalline: in its most ordered slice of 16 heavy atoms, the strongest Bragg peak off the normal is 0.96 of the way from that of random places to a lattice's. Its two samples' drift_lost differs by 0.09.", "r²SCAN": 0.651, "PBEsol": 0.666, "LAK": 0.661}, {"member": "a thin quenched layer of TiN", "note": "So thin a layer of TiN can crystallise as it cools, and its scattering then hangs on how its count of atoms fits the cell. Here one sample formed planes, of 21+23 atoms. Sample 2 of the layer is at least partly crystalline: in its most ordered slice of 16 heavy atoms, the strongest Bragg peak off the normal is 0.98 of the way from that of random places to a lattice's. Its two samples' drift_lost differs by 0.17.", "r²SCAN": 0.586, "PBEsol": 0.607, "LAK": 0.586}]}]}